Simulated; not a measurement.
{"property": "XPS core-level shifts at a defect", "host": "β-Si₃N₄", "formula": "Si3N4", "space_group": "P6_3/m", "defect": "Au on a site of Si", "symbol": "Au_Si(-1)", "charge": -1, "series": ["Core-level shifts of Au in β-Si₃N₄", "Core-level shifts of the host's atoms around a guest on a site of Si in β-Si₃N₄"], "method": "Every value is calculated by DFT, and not measured, in the plane-wave PAW program VASP 6.6.1. The cell has 168 sites, on a lattice from r²SCAN in our DFT code, with one mean-value k-point, a cutoff of 410 eV and the PAW files Au, N and Si_GW. The start is the lowest state of this charge in an earlier search of many sites, shapes and spins, in r²SCAN and HSE06. Its relaxation is in the meta-GGA r²SCAN, as a closed shell. That state's bonds, charges and core levels are used to choose at most three atoms, within 5.5 Å of the defect. On that structure, r²SCAN, the screened hybrid HSE06 and the GGA PBEsol give each one's binding energy as the difference of two total energies (ΔSCF), without and with a whole core hole. Its electron leaves the cell, the valence electrons relax, and the atoms and the other core electrons are held. The hole has no spin, and there is no spin–orbit coupling. Such an energy holds a constant of the PAW file, so only its shift is given, from a reference in the same supercell. Our own code aligns each cell with the perfect one by its far atoms' core levels, and takes out the potential of a charged defect's images, as Kumagai and Oba's point charges (Phys. Rev. B 89, 195205) in the crystal's calculated static permittivity. Bader charges are from critic2, with the smooth valence density summed in the whole density's basins, so they can differ from all-electron ones. The warm-ups start from neutral atoms' density, which in a charged cell draws a harmless warning from VASP's mixer (BRMIX).", "definitions": "A positive shift is to a higher binding energy. It's that between two peaks of one sample, with one Fermi level, in the limit of few defects. A defect that moves the Fermi level also moves all the peaks together, which isn't counted. A charged defect's own potential is counted, with no screening by free carriers or by a nearby defect of the other sign. The initial-state part is from the Kohn–Sham core level in the ground state, and the screening part is the rest, which is negative where the electrons screen the hole better than at the reference. The final state is the one that an SCF with a closed shell reached, and there are no satellites, widths or intensities. Few atoms lie beside a dilute defect, so a shift doesn't show that its peak could be seen. A small v is a vacancy.", "lab_check": "This method missed its lab check, whose mark was a mean miss of 25%. On 36 shifts of a host's atom with one or two known bonds changed, r²SCAN's mean miss was 0.63 eV, or 56% of the measured shifts' mean size (59% in HSE06 and 52% in PBEsol). Of the 34 that were measured at 0.3 eV or more, it gave 33 the right sign and 1 almost no shift, but it gave the smaller shift of Si–H in silicon the wrong sign. All are lines of O, C, Si, Ge or As, so no metal's line was checked, and none was measured at a lone defect in a bulk crystal. They are of the same bond at a surface, at an interface or in a film, where its strain, screening and charge differ. Our shift was too large in 13 of the 14 where our defect was charged (mostly O–H), and too small in 15 of the 22 where it was neutral. On 6 shifts between two forms of a guest, mostly in heavily doped or implanted samples, r²SCAN's mean miss was 2.55 eV (89%), with every sign right. Most of that miss is from two shifts in SiO₂ between forms of opposite charge, which it made about 2.5 times too large.", "known_error": "In our tests in r²SCAN, a cell about twice as large moved 35 shifts at 16 charged defects by a mean 0.02 eV (1.5% of their mean size) and at most 0.08, and 12 shifts at 6 neutral ones by a mean 0.04 eV (6%) and at most 0.15, at a deep defect in silicon. A cutoff of 600 eV with harder PAW files for the light elements moved 20 shifts by a mean 0.01 eV (0.7%). Like atoms' core levels in the perfect cells differ by up to 0.04 eV, and mostly by under 0.01, so a shift of under 0.1 eV means little. Searching 47 defects again, with three times the random moves, found a state that was over 0.1 eV lower at 5 of their 154 stable charges (3%), all in oxides.", "notes": ["In the search for starts, another spin was too close to this closed shell to tell which is lower.", "Au's PAW file holds its 5s and 5p shells frozen. It wasn't tested, but in our tests on gas molecules such files made W's and Pt's 4f shifts 31 and 4% larger than all-electron ΔSCF's in PySCF."], "lines": [{"line": "Au 4f", "atom": "Au1", "which": "the defect's own Au", "neighbours_in_r²SCAN": "4 N at 1.97 to 2.22 Å", "Bader_charge_in_r²SCAN_e": 0.77, "against": "the line of Au_Si(-3) in the same crystal", "note": "With the hole the lowest empty level lies only 0.07 eV in r²SCAN and 0.04 eV in PBEsol above the highest filled one, at this k-point, and the far atoms feel only part of the charge that they do of a hole in the perfect crystal (65% in r²SCAN and 54% in PBEsol). So some charge may have fallen towards that hole, or another final state may lie close by, and this shift is less sure.", "shift_eV": {"r²SCAN": 2.58, "HSE06": 3.02, "PBEsol": 2.37}, "agreement_between_methods": "The three methods agree on the sign. They span 0.65 eV, or 24% of their mean size.", "parts_in_r²SCAN_eV": {"initial_state": 3.13, "screening": -0.55}, "alignment_and_images_included_in_r²SCAN_eV": 0.85, "reference_sites_in_r²SCAN": [{"neighbours": "4 N at 2.01 to 2.46 Å and 1 Si at 2.51 Å", "Bader_charge_e": 0.2}]}, {"line": "N 1s", "atom": "N2", "which": "the N whose bonds the defect changes most, or one of several such, which is on or near a site of its own, 2.0 Å from the nearest part of the defect", "neighbours_in_r²SCAN": "2 Si at 1.67 to 1.69 Å and 1 Au at 1.97 Å", "Bader_charge_in_r²SCAN_e": -1.88, "against": "the line of N on the same kind of site in the perfect crystal", "note": "With the hole the lowest empty level lies only 0.19 eV in PBEsol above the highest filled one, at this k-point. So some charge may have fallen towards that hole, or another final state may lie close by, and this shift is less sure.", "shift_eV": {"r²SCAN": -1.19, "HSE06": -1.14, "PBEsol": -1.1}, "shift_from_the_mean_line_of_all_its_sites_eV": {"r²SCAN": -1.5, "HSE06": -1.44, "PBEsol": -1.38}, "agreement_between_methods": "The three methods agree on the sign. They span 0.09 eV, or 8% of their mean size.", "parts_in_r²SCAN_eV": {"initial_state": -0.49, "screening": -0.7}, "alignment_and_images_included_in_r²SCAN_eV": -0.36, "reference_sites_in_r²SCAN": [{"share": 0.75, "neighbours": "3 Si at 1.73 to 1.74 Å", "Bader_charge_e": -2.31, "shift_from_the_mean_eV": 0.1}, {"is_this_atom's": true, "share": 0.25, "neighbours": "3 Si at 1.73 Å", "Bader_charge_e": -2.31, "shift_from_the_mean_eV": -0.3}]}, {"line": "N 1s", "atom": "N5", "which": "of the N at and around the defect, the one with the largest initial-state shift, which is on or near a site of its own, 2.2 Å from the nearest part of the defect", "neighbours_in_r²SCAN": "2 Si at 1.65 Å and 1 Au at 2.22 Å", "Bader_charge_in_r²SCAN_e": -2.07, "against": "the line of N on the same kind of site in the perfect crystal", "shift_eV": {"r²SCAN": -2.36, "HSE06": -2.34, "PBEsol": -2.21}, "shift_from_the_mean_line_of_all_its_sites_eV": {"r²SCAN": -2.26, "HSE06": -2.24, "PBEsol": -2.12}, "agreement_between_methods": "The three methods agree on the sign. They span 0.15 eV, or 7% of their mean size.", "parts_in_r²SCAN_eV": {"initial_state": -1.74, "screening": -0.62}, "alignment_and_images_included_in_r²SCAN_eV": -0.36, "reference_sites_in_r²SCAN": [{"is_this_atom's": true, "share": 0.75, "neighbours": "3 Si at 1.73 to 1.74 Å", "Bader_charge_e": -2.31, "shift_from_the_mean_eV": 0.1}, {"share": 0.25, "neighbours": "3 Si at 1.73 Å", "Bader_charge_e": -2.31, "shift_from_the_mean_eV": -0.3}]}], "structure_in_r²SCAN": {"shape": "One Au lies 0.39 Å from a 4-fold site of Si, with 4 N at 1.97 to 2.22 Å.", "largest_force_eV_per_Å": 0.03, "triplet_above_the_closed_shell_at_this_structure_and_k_point_eV": 0.41, "nearest_and_most_shifted_atoms": {"columns": "atom, x, y and z (Å from the defect's middle), Bader charge (e), and initial-state shift (eV; Au 4f, N 1s and Si 2p) from its own site in the perfect crystal, or for one of the defect's own atoms from its reference", "rows": ["Au1 0.000 0.000 0.000 +0.77 +3.13", "N2 -1.824 -0.527 -0.531 -1.88 -0.49", "N3 1.346 0.048 1.454 -1.91 -0.80", "N4 -0.200 2.085 -0.227 -1.94 -0.78", "N5 1.038 -0.353 -1.932 -2.07 -1.74", "Si6 0.214 0.325 2.682 +3.08 -0.59", "N7 -0.113 -2.795 -0.271 -2.25 +0.14", "Si8 -1.769 -2.207 -0.329 +3.08 -0.46", "N9 -1.405 -0.413 2.577 -2.27 +0.07", "Si10 -2.990 0.649 -0.318 +3.09 -0.76", "Si11 2.686 -0.919 1.222 +3.08 -0.78", "Si12 -0.121 2.954 1.208 +3.09 -0.82", "Si13 0.140 0.220 -3.196 +3.09 -1.06", "Si14 2.573 -0.938 -1.757 +3.08 -1.04", "N15 -0.113 2.021 2.678 -2.32 -0.59", "Si16 -0.115 2.898 -1.709 +3.08 -0.67"]}, "references": {"Au_Si(-3)": "One Au lies 0.65 Å from a 4-fold site of Si, with 4 N at 2.01 to 2.46 Å and 1 Si at 2.51 Å."}, "primitive_cell_Å": ["0.0000 0.0000 -2.9061", "3.8027 -6.5865 0.0000", "-7.6055 0.0000 0.0000"], "supercell_matrix": [[0, 2, 1], [0, 1, -1], [-4, -1, 0]], "nearest_image_Å": 13.2}, "run_times": ["r²SCAN relaxation in VASP, with core levels and a triplet's single point, 2 runs (168 atoms): 598 to 1,561 s each on 16 vCPUs (AMD EPYC, Intel Xeon).", "r²SCAN relaxation of the perfect cell in VASP, with core levels and Bader charges (168 atoms): 447 s on 16 vCPUs (AMD EPYC).", "r²SCAN single point in VASP, and its Bader charges in critic2, 3 runs (168 atoms): 221 to 281 s each on 16 vCPUs (AMD EPYC).", "r²SCAN single points without a core hole and with each, in VASP, from a semilocal warm-up, 3 runs (168 atoms): 456 to 860 s each on 16 vCPUs (AMD EPYC).", "HSE06 single point without a core hole, in VASP, from a semilocal warm-up, 3 runs (168 atoms): 684 to 1,150 s each on 16 vCPUs (AMD EPYC, Intel Xeon).", "HSE06 single point with a core hole, in VASP, from a semilocal warm-up, 6 runs (168 atoms): 634 to 1,106 s each on 16 vCPUs (AMD EPYC, Intel Xeon).", "PBEsol single points without a core hole and with each, in VASP, from a semilocal warm-up, 3 runs (168 atoms): 309 to 499 s each on 16 vCPUs (AMD EPYC, Intel Xeon).", "PBEsol single point without a core hole, in VASP, from a semilocal warm-up (168 atoms): 168 s on 16 vCPUs (AMD EPYC)."]}